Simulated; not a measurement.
{"formula": "Rb2VF5", "space_group": "P4/mmm", "property": "effective masses", "method": {"name": "r²SCAN+U without spin–orbit coupling or phonons, as the bare bands' conductivity masses, averaged over each edge's carriers at 300 K", "program": "The DFT code and BoltzTraP2 26.3.1"}, "notes": ["A carrier's mass is the harmonic mean over directions.", "The distance to the next band is the least at one k-point, among the states within 0.1 eV of the edge.", "The moments are held in their order, which a real crystal may have lost at 300 K. Another order, even of nearly the same energy, can halve or double a heavy mass.", "Values are capped at 50 mₑ. A heavier mass is only rough, and the interpolation's noise can make it far too light.", "These masses can depend strongly on the U, and with the same U two codes differed by a quarter in one of our tests. Real carriers in such a crystal may hop as small polarons, which are left out.", "The remaining notes are on the crystal's structure and ground state.", "In our tests on five chlorides and bromides, the gap in r²SCAN with a U was up to 1.5 eV too narrow. We have tested no fluoride, whose gap may be several eV too narrow.", "r²SCAN+U can choose the wrong magnetic order, or give one to a crystal that really has none."], "caution": "Some of these results are doubtful; see the notes after them.", "structure": {"cell": {"a": 6.173, "c": 3.994}, "sites": [["Rb", "2e", 0, 0.5, 0.5], ["V", "1a", 0, 0, 0], ["F", "1b", 0, 0, 0.5], ["F", "4j", 0.2189, 0.2189, 0]], "relaxed_in": "r²SCAN+U (U = 1 eV on V)", "starting_structure": "a calculated one, made by putting other elements into a structure from the Materials Project or the Crystallography Open Database and relaxing it with the learned potential PET-OMat"}, "values": {"electron_mass_mₑ": "over 50", "electron_masses_by_direction_mₑ": {"in the ab plane": "over 50", "along c": "over 50"}, "electron_density_of_states_mass_mₑ": 28, "effective_density_of_conduction_states_at_300_K_per_cm3": 3.7e+21, "distance_to_the_next_conduction_band_of_its_spin_eV": 1.23, "hole_mass_mₑ": "over 50", "hole_masses_by_direction_mₑ": {"in the ab plane": "over 50", "along c": "over 50"}, "hole_density_of_states_mass_mₑ": "over 50", "distance_to_the_next_valence_band_of_its_spin_eV": 0.0}, "ground_state": {"method": "r²SCAN+U", "program": "dft", "energy_above_hull_meV_per_atom": 0, "magnetic_order": "antiferromagnetic"}, "notes_on_the_results": {"notes": ["Electrons: 360 mₑ in the ab plane and 410 along c, with a harmonic mean of 380. Their density-of-states mass, with all bands and valleys, is 28.0 mₑ. At the edge's own wavevector, the next band of its spin lies 1.24 eV higher. Among the states within 0.1 eV of the edge, that vertical distance falls to about 1.23 eV.", "Holes: 860 mₑ in the ab plane and 630 along c, with a harmonic mean of 770. Their density-of-states mass, with all bands and valleys, is 53 mₑ. Two bands of one spin meet at the edge, to within 5 meV.", "The gap of these bands, 2.03 eV, is well under HSE06's, 3.78, but HSE06 can overstate the gaps of such compounds, so either may be the nearer.", "The magnetic cell is twice as large as the crystal's primitive cell. That folds the bands, so the next band can be the same one, brought from another wavevector."], "on_the_method": {"known_error": "We have no test on magnets or on bands as narrow as its electrons' and holes', whose masses depend strongly on the functional and the U, and whose real carriers often hop as small polarons."}}, "run_times": {"this_property": ["r²SCAN+U single point with band energies, 4 runs (16 atoms, 5×5×5 k-mesh, spin-polarised): from 9 s (bands at 27 k-points) to 44 s (bands at 320 k-points) on 16 vCPUs, summing to 89 s.", "BoltzTraP2, band interpolation and Boltzmann transport (16 atoms, 6 bands, 27 irreducible k-points): 4 s on 4 vCPUs (Intel Xeon).", "Together these used 24 vCPU-minutes."]}}